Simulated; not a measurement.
{"formula": "C4H6FKN2O6S", "space_group": "P-1", "property": "Bader charges", "method": {"name": "r²SCAN+rVV10, with Bader's analysis of the density", "program": "our DFT code", "known_error": "In our tests on over 100 crystals, our DFT code's and VASP's mean charges of an element differed by 0.01 e in the median, and by about 0.3 e at most, in perchlorates, where our DFT code's match a calculation with all the electrons."}, "notes": ["Sites are numbered by element in the order of the structure's list, and are given only where an element's atoms differ by 0.05 e or more.", "A Bader charge is not an oxidation state: in a salt it's usually smaller, and in an alloy it also counts how the atoms share the space.", "Our own script averages the atoms' charges, and gives any maximum of the density on a bond between two like atoms of a non-metal or metalloid to those atoms.", "The remaining notes are on the crystal's structure and ground state.", "The gap in r²SCAN+rVV10 is typically 20 to 30% too narrow, by our tests."], "values": {"mean_charges_e": {"K": 0.9, "C": 1.11, "O": -1.32, "N": -1.31, "H": 0.42, "S": 3.37, "F": -0.67}, "charges_of_unlike_sites_e": {"C1": 0.31, "C2": 1.57, "C3": 2.02, "C4": 0.55, "O1": -1.41, "O2": -1.4, "O3": -1.25, "O4": -1.41, "O5": -1.22, "O6": -1.25, "N1": -1.28, "N2": -1.34, "H1": 0.62, "H2": 0.62, "H3": 0.12, "H4": 0.5, "H5": 0.53, "H6": 0.14}, "mean_basin_volumes_Å3": {"K": 19.4, "C": 5.4, "O": 17.3, "N": 12.5, "H": 3.3, "S": 5.1, "F": 14.5}}, "structure": {"cell": {"a": 6.538, "b": 8.307, "c": 8.831, "alpha": 70.78, "beta": 74.01, "gamma": 71.89}, "sites": [["K", "2i", 0.1731, 0.152, 0.4166], ["C", "2i", 0.3077, 0.2964, 0.903], ["C", "2i", 0.3754, 0.7169, 0.3336], ["C", "2i", 0.4779, 0.5452, 0.7688], ["C", "2i", 0.4817, 0.8176, 0.1688], ["O", "2i", 0.0485, 0.4835, 0.1934], ["O", "2i", 0.034, 0.7963, 0.116], ["O", "2i", 0.0709, 0.9323, 0.7344], ["O", "2i", 0.1856, 0.3344, 0.6261], ["O", "2i", 0.272, 0.7861, 0.4427], ["O", "2i", 0.4846, 0.6966, 0.7514], ["N", "2i", 0.3552, 0.4552, 0.8985], ["N", "2i", 0.3968, 0.5447, 0.3469], ["H", "2i", 0.0427, 0.0096, 0.8038], ["H", "2i", 0.2082, 0.848, 0.7556], ["H", "2i", 0.2452, 0.231, 1.029], ["H", "2i", 0.2571, 0.5182, 0.9835], ["H", "2i", 0.313, 0.4743, 0.4512], ["H", "2i", 0.365, 0.8585, 0.0871], ["S", "2i", 0.0824, 0.3416, 0.7947], ["F", "2i", 0.4832, 0.0337, 0.8145]], "relaxed_in": "r²SCAN+rVV10", "starting_structure": "a measured one from the Crystallography Open Database"}, "ground_state": {"method": "r²SCAN+rVV10", "program": "our DFT code", "energy_above_hull_meV_per_atom": 135, "magnetic_order": "none"}, "notes_on_the_results": {"notes": ["The remaining notes are on the crystal's structure and ground state.", "Its volume ends 5% smaller than in the measured structure from which it began. The calculation leaves out thermal and zero-point expansion."]}, "run_times": {"this_property": ["Our DFT code, r²SCAN+rVV10 single point with Bader charges (42 atoms, 100 k-points): 32 s on 16 vCPUs (AMD EPYC)."]}}